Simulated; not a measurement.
{"formula": "Dy2NiMnO6", "space_group": "P2_1/c", "property": "electronic permittivity and Born charges", "method": {"name": "HSE06 perturbation theory, with the ions held, on the structure from r²SCAN+U (U = 2.4 eV on Ni and 1.7 eV on Mn), in its magnetic order", "program": "our DFT code", "known_error": "In our tests of HSE06 on 15 magnetic insulators, beside four in which it gave no value or didn't finish, the electronic permittivity was typically 6% from the measured one, and no crystal's mean error was much over 10%, except in two compounds of Eu, whose values were 20 and 51% too high, but no tested crystal had 4f in the core."}, "notes": ["The indices and the reflectance, at normal incidence, hold well below the gap and above the vibrations, and the polarisability is by Clausius and Mossotti's relation. A single permittivity is a mean over directions, and the single index and the reflectance follow from the mean electronic permittivity. The principal indices are listed lowest first, and the birefringence is their spread.", "Tensors have x along a and y in the plane of a and b, and a Born tensor is that of the atom at its site's listed position, with a row for each direction of the field. An element's sites are numbered in the structure's order.", "The structure's stability wasn't tested in HSE06.", "The remaining notes are on the crystal's structure and ground state.", "Dy is calculated as trivalent, with its 4f electrons held in the core, so their moment and levels are left out. Its PAW file is pslibrary's, regenerated with an added f projector that was set by agreement with VASP.", "In our tests on oxides, the gap in r²SCAN with a U missed measured ones by 0.5 eV on average, and was about as often too wide as too narrow.", "r²SCAN+U can choose the wrong magnetic order, or give one to a crystal that really has none."], "caution": "Some of these results are doubtful; see the notes after them.", "structure": {"cell": {"a": 5.211, "b": 5.541, "c": 9.083, "beta": 124.54}, "sites": [["Dy", "4e", 0.2296, 0.0717, 0.749], ["Ni", "2a", 0, 0, 0], ["Mn", "2d", 0.5, 0, 0.5], ["O", "4e", 0.1512, 0.1872, 0.4487], ["O", "4e", 0.2614, 0.7082, 0.444], ["O", "4e", 0.364, 0.0342, 0.2581]], "relaxed_in": "r²SCAN+U (U = 2.4 eV on Ni and 1.7 eV on Mn)", "starting_structure": "a calculated one from the Open Quantum Materials Database"}, "values": {"electronic_permittivity": 5.33, "refractive_index": 2.31, "principal_refractive_indices": [2.28, 2.31, 2.335], "birefringence": 0.055, "reflectance_below_the_gap": 0.156, "electronic_polarisability_Å3_per_formula_unit": 15.2, "electronic_permittivity_tensor": [[5.31, 0, 0.05], [0, 5.45, 0], [0.05, 0, 5.22]], "born_charges_e": [{"site": "Dy", "mean": 3.91, "tensor": [[4.03, 0.22, 0.2], [0.24, 3.99, 0.11], [-0.13, 0.38, 3.72]]}, {"site": "Ni", "mean": 2.34, "tensor": [[2.23, 0.19, -0.17], [-0.12, 2.47, 0.04], [0.23, 0.09, 2.31]]}, {"site": "Mn", "mean": 4.13, "tensor": [[4.06, 0.36, 0.36], [-0.05, 4.19, -0.12], [-0.23, -0.12, 4.13]]}, {"site": "O1", "mean": -2.37, "tensor": [[-2.79, 0.5, -0.18], [0.64, -2.37, 0.18], [-0.14, 0, -1.93]]}, {"site": "O2", "mean": -2.41, "tensor": [[-2.19, -0.71, -0.45], [-0.52, -3.14, -0.54], [-0.26, -0.35, -1.89]]}, {"site": "O3", "mean": -2.37, "tensor": [[-2.19, 0.27, 0.33], [0.35, -1.81, 0.2], [0.53, 0.26, -3.12]]}]}, "ground_state": {"method": "r²SCAN+U", "program": "our DFT code", "energy_above_hull_meV_per_atom": 0, "magnetic_order_without_4f_moments": "ferromagnetic"}, "notes_on_the_results": {"notes": ["The field's k-mesh was a little too coarse. So HSE06's response is corrected by half of the change that PBEsol+U shows from that mesh to a converged one, since HSE06's electronic permittivity changed by about that share in our tests. Uncorrected, the mean electronic permittivity is 5.28."]}, "run_times": {"this_property": ["Our DFT code, HSE06 single point (20 atoms, 24 k-points, spin-polarised): 3.0 min on 16 vCPUs (Intel Xeon).", "Our DFT code, HSE06 DFPT permittivity and Born charges with their ground state (20 atoms, 24 k-points, spin-polarised): 23 min on 32 vCPUs (AMD EPYC).", "Our DFT code, PBEsol+U single point (20 atoms, 48 k-points, spin-polarised): 25 s on 4 vCPUs (AMD EPYC).", "Our DFT code, PBEsol+U single point (20 atoms, 200 k-points, spin-polarised): 25 s on 16 vCPUs (AMD EPYC).", "Our DFT code, PBEsol+U single point with band energies, 4 runs (20 atoms, 200 k-points, spin-polarised): from 27 s (bands at 6 k-points) to 53 s (bands at 115 k-points) on 16 vCPUs (AMD EPYC), summing to 2.4 min.", "Our DFT code, PBEsol+U DFPT permittivity and Born charges with their ground state, 2 runs (20 atoms, spin-polarised): 86 s (24 k-points) and 5.9 min (72 k-points, 384-point k-mesh for the field's response in a reduced basis) on 16 vCPUs (AMD EPYC).", "Together these used 16 vCPU-hours."]}}